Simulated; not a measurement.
{"formula": "Ce4Tm11S22", "space_group": "C2/m", "property": "a calculation that gave no result", "of": {"calculation": "the analysis of the Fermi level"}, "method": {"name": "the analysis of the Fermi level, for the crystal as relaxed in r²SCAN", "program": "our DFT code"}, "notes": ["The remaining notes are on the crystal's structure and ground state.", "Tm is calculated as trivalent, with its 4f electrons held in the core, so their moment and levels are left out. Its PAW file is pslibrary's, regenerated with an added f projector that was set by agreement with VASP.", "r²SCAN leaves the 4f electron of trivalent Ce at the Fermi level, which can make an insulator a metal. A partly filled 4f shell has several states in r²SCAN, and a calculation can end in one that is up to 0.1 eV per atom above the lowest.", "r²SCAN can give a metal moments that are too large, or that the real one lacks, and can choose the wrong order."], "caution": "The crystal's structure or ground state is in some doubt; see the notes after the results.", "structure": {"cell": {"a": 38.855, "b": 3.922, "c": 11.272, "beta": 91.44}, "sites": [["Ce", "4i", 0.1048, 0, 0.0123], ["Ce", "4i", 0.3671, 0, 0.3492], ["Tm", "2a", 0, 0, 0], ["Tm", "4i", 0.0699, 0, 0.3608], ["Tm", "4i", 0.2027, 0, 0.9416], ["Tm", "4i", 0.2637, 0, 0.3525], ["Tm", "4i", 0.3421, 0, 0.6994], ["Tm", "4i", 0.4619, 0, 0.2698], ["S", "4i", 0.008, 0, 0.2403], ["S", "4i", 0.0872, 0, 0.753], ["S", "4i", 0.1351, 0, 0.4504], ["S", "4i", 0.1691, 0, 0.1514], ["S", "4i", 0.1897, 0, 0.6907], ["S", "4i", 0.255, 0, 0.1197], ["S", "4i", 0.2802, 0, 0.5901], ["S", "4i", 0.3497, 0, 0.092], ["S", "4i", 0.407, 0, 0.7862], ["S", "4i", 0.4442, 0, 0.4927], ["S", "4i", 0.4537, 0, 0.0307]], "relaxed_in": "r²SCAN", "starting_structure": "a calculated one from the Materials Project"}, "ground_state": {"method": "r²SCAN", "program": "our DFT code", "energy_above_hull_meV_per_atom": 0, "magnetic_order_without_the_4f_moments_of_Tm": "antiferromagnetic", "kind_of_order_is_decided_in_this_method": false}, "notes_on_the_results": {"notes": ["Our DFT code has no result, since this run didn't finish.", "The remaining notes are on the crystal's structure and ground state.", "The magnetic order is undecided, since the lowest states are too close to rank with confidence.", "The ground state's Fermi level lies about 0.8 eV above a gap of about 0.9 eV, with 5 electrons between them for every 37 atoms."]}, "run_times": {"this_calculation": ["Our DFT code, r²SCAN single point with density of states, with its SCF unconverged, 2 runs (74 atoms, 60 k-points, 216-point k-mesh for the density of states, spin-polarised): 87 min to 3.2 h each on 32 vCPUs (AMD EPYC).", "Our DFT code, r²SCAN single point with density of states, out of memory (74 atoms, 60 k-points, 216-point k-mesh for the density of states, spin-polarised): 4 s on 32 vCPUs (AMD EPYC).", "Together these used 148 vCPU-hours."]}}